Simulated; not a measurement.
{"formula": "Y12Co6Al", "space_group": "Im-3", "property": "magnetic ordering temperature, exchange couplings and magnons", "method": {"name": "r²SCAN linear response, with a classical Monte Carlo", "program": "The DFT code and UppASD 6.0.2"}, "notes": ["The spins are turned slightly, with all the electrons free to relax, and the energy is mapped on E = −Σ J e·e over pairs of unit vectors, so a positive J favours parallel spins.", "The Curie–Weiss temperature is much rougher than an ordering temperature, and can have the wrong sign where couplings compete.", "A coupling's neighbours are the number of such pairs that an atom of its first site has, on average.", "The remaining notes are on the crystal's structure and ground state.", "r²SCAN puts the magnetic metals Cr, Fe and Co too low in energy beside many of their compounds, so one that has been made can seem unstable, most of all where that element is among its competing phases.", "r²SCAN can give a metal moments that are too large, or that the real one lacks, and can choose the wrong order."], "caution": "Some of these results are doubtful; see the notes after them.", "structure": {"cell": {"a": 9.713}, "sites": [["Y", "24g", 0, 0.1905, 0.3006], ["Co", "12e", 0.1116, 0, 0.5], ["Al", "2a", 0, 0, 0]], "relaxed_in": "r²SCAN", "starting_structure": "a calculated one from the Alexandria database"}, "values": {"curie_temperature_K": 231, "mean_field_temperature_K": 400, "curie_weiss_temperature_K": 400, "model_keeps_the_order": true, "magnon_bandwidth_meV": 374, "mean_spins_by_hirshfeld_partitioning_μB": {"Co": 0.9}, "chief_couplings": [{"pair": "Co–Co", "distance_Å": 2.17, "neighbours": 1, "J_meV": 59.2}, {"pair": "Co–Co", "distance_Å": 3.93, "neighbours": 4, "J_meV": 3.0}, {"pair": "Co–Co", "distance_Å": 6.04, "neighbours": 4, "J_meV": 3.6}, {"pair": "Co–Co", "distance_Å": 6.24, "neighbours": 8, "J_meV": 1.7}, {"pair": "Co–Co", "distance_Å": 7.38, "neighbours": 4, "J_meV": -1.2}, {"pair": "Co–Co", "distance_Å": 9.71, "neighbours": 4, "J_meV": 0.9}, {"pair": "Co–Co", "distance_Å": 9.71, "neighbours": 2, "J_meV": 0.2}]}, "ground_state": {"method": "r²SCAN", "program": "dft", "energy_above_hull_meV_per_atom": 19, "magnetic_order": "ferrimagnetic"}, "notes_on_the_results": {"notes": ["In this calculation it is a metal. The moment on Y (0.35 μB) counts as induced, and not as a spin. Induced moments are by Hirshfeld's partitioning. The spins of Co are given the atoms' own moments, by Hirshfeld's partitioning, since the DFT code's figure for the moment that turns with each is much smaller, or of the other sign. The magnons depend on that choice, and are rough.", "All of one atom's couplings add up to: Co +103 meV. The model fades them out between 12 and 24 Å, and each sum is of the faded ones, though the chief couplings are given whole.", "In the model this order is stable against every small turn, so no spiral, canting or other order lies lower.", "Moments this small change their size as they turn, which the model leaves out, so the temperatures may be wrong by a factor of two or more.", "The magnons are from linear spin-wave theory without anisotropy, and the stiffness D of ħω = Dq² is 3320 meV Å². That is an exchange stiffness A of 3.5 pJ/m. The stiffness is for the crystal's own net moment, which is 0.22 times the sum of the model's spins. With the two so far apart, neither stiffness is given as a value. The higher magnons would be broadened by the electrons' spin flips. The model holds these small moments at a fixed size, so its magnons may be far off.", "The response is on a k-mesh of 216 points, with a smearing of 0.1 eV.", "A metal's distant couplings converge slowly. In our test on 142 metals of up to 16 atoms, by the force theorem, a k-mesh 1.5 times as fine, with the couplings faded out by 36 Å, changed the mean-field temperature by a median 1%. It changed those stiffnesses and magnon speeds that we would give as values by a median 3%, and one in ten by over 14%, and it reversed the order's stability against small turns in 9 of the metals."]}, "run_times": {"this_property": ["r²SCAN single point (19 atoms, 32 k-points, spin-polarised, light settings): 39 s on 4 vCPUs (Intel Xeon).", "r²SCAN single point with exchange couplings (19 atoms, 6×6×6 k-mesh, spin-polarised): 11 min on 16 vCPUs (Intel Xeon).", "UppASD, classical Heisenberg Monte Carlo temperature scan with the model's ground state and spin waves (6 spins and 2,307 couplings per cell, supercells of some thousands of spins): 7.5 min on 2 vCPUs (AMD EPYC).", "Together these used 3.2 vCPU-hours."]}}